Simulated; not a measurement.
{"formula": "Ba3TiAs3", "space_group": "Cmce", "property": "orbital make-up of the electronic states", "method": {"name": "r²SCAN+rVV10, with Löwdin's projections of the states", "program": "our DFT code", "known_error": "In our tests on 61 crystals, our DFT code and VASP agreed within 0.05 eV on a centre and 1 point on a share nine times in ten, but another choice of orbitals often changes a share by 10 to 60% of itself, and typically moves a centre by 0.1 eV, or by 0.3 for an early metal's d and 0.7 for a metal's p."}, "notes": ["Our DFT code projects the states on free atoms' orbitals, made orthogonal by Löwdin's method, and our own script averages over energy, so counts and shares are approximate.", "A shell's centre is the mean energy of the middle 80% of its filled states, over all its element's atoms, and its marks are the means around their 10% and 90% points. Its count includes its share of the bonds, so a formally empty shell has one too.", "Energies are from the Fermi level, and states are counted down to −17 eV. A shell may have gaps between its marks, so its centre is a mean and needn't be a level. Weight in a distant band can pull a mark far out, and the centre too.", "Densities of states are of both spins, and are converged to about 5%, except beside narrow peaks and in dips. Those at the Fermi level are averaged over about 0.1 eV, so beside a steep edge they take in its tail.", "The rest of the states lies in shells that aren't named, such as most elements' outer s, or in no orbital, as between the atoms. Most metals' empty p shells aren't projected on, so their neighbours' counts and shares take in part of that weight.", "The empty d shell of Ba is projected on for the shares, and not for the counts.", "The d shell of Ba is wide enough to take in part of the neighbours' states, so its weight at the Fermi level can be too high.", "These states are calculated without spin–orbit coupling, which would split Ba 5p.", "The remaining notes are on the crystal's structure and ground state.", "r²SCAN+rVV10 can give a metal moments that are too large, or that the real one lacks, and can choose the wrong order."], "caution": "The crystal's structure or ground state is in some doubt; see the notes after the results.", "values": {"filled_shells": {"Ba 5p": {"electrons_per_atom": 6.0, "centre_eV": -14.44, "lower_mark_eV": -14.7, "upper_mark_eV": -14.0}, "Ti 3d": {"electrons_per_atom": 2.9, "centre_eV": -2.51, "lower_mark_eV": null, "upper_mark_eV": -0.7}, "As 4s": {"electrons_per_atom": 1.7, "centre_eV": -10.68, "lower_mark_eV": -11.7, "upper_mark_eV": -10.3}, "As 4p": {"electrons_per_atom": 4.6, "centre_eV": -2.69, "lower_mark_eV": -3.8, "upper_mark_eV": -1.8}}, "states_at_the_fermi_level_per_eV_per_atom": 0.37, "mean_states_per_eV_per_atom_in_ranges_from_the_fermi_level": {"−1.5 to 0 eV": 0.11, "−0.3 to 0 eV": 0.23, "0 to 0.3 eV": 0.79, "0 to 1.5 eV": 1.03}, "shares_at_the_fermi_level_percent": {"Ba 5d": 53, "Ti 3d": 34, "As 4p": 7, "As 4s": 1, "the rest": 5}, "states_at_the_fermi_level_per_eV_per_atom_of_its_element": {"Ba 5d": 0.46, "Ti 3d": 0.87, "As 4s": 0.005, "As 4p": 0.062}}, "structure": {"cell": {"a": 19.784, "b": 6.961, "c": 13.321}, "sites": [["Ba", "8f", 0, 0.1579, 0.1604], ["Ba", "16g", 0.177, 0.1821, 0.8671], ["Ti", "8d", 0.4171, 0, 0], ["As", "8f", 0, 0.2115, 0.4074], ["As", "16g", 0.1556, 0.1866, 0.6184]], "relaxed_in": "r²SCAN+rVV10", "starting_structure": "a calculated one from the Alexandria database"}, "ground_state": {"method": "r²SCAN+rVV10", "program": "our DFT code", "energy_above_hull_meV_per_atom": 35, "magnetic_order": "ferromagnetic", "kind_of_order_is_decided_in_this_method": false}, "notes_on_the_results": {"notes": ["Part of Ti 3d lies far down, among the s bands, which pull its lower mark down to −5.5 eV, so that isn't given as a value.", "Within 1.5 eV of the Fermi level the density of states, per eV and atom and averaged over about 0.1 eV, is highest (1.27) at +0.35 eV. Unaveraged, it is under 0.002, as in a gap or a very light band, from about −0.88 to −0.33 eV.", "The remaining notes are on the crystal's structure and ground state.", "The magnetic order is undecided, since the lowest states are too close to rank with confidence."]}, "run_times": {"this_property": ["Our DFT code, r²SCAN+rVV10 single point with density of states, 2 runs (28 atoms, 108 k-points, 500-point k-mesh for the density of states, spin-polarised): 4.3 to 12 min each on 16 vCPUs.", "Of these, the runs added for the analysis of the shells (methods run: r²SCAN+rVV10) used 69 vCPU-minutes.", "Of these, the runs added for the analysis of the Fermi level (methods run: r²SCAN+rVV10) used 3.3 vCPU-hours.", "A calculation may also rest on runs that weren't added for it."]}}